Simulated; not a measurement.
{"title": "InCH₃(g) → InCH₃*, on AlN(10-10)", "sort": "adsorption of a growth species", "process": "epitaxy on AlN from the vapour, or its doping, pretreatment or contamination", "equation": "InCH₃(g) → InCH₃*", "surface": "AlN(10-10): the unreconstructed m-plane. It is clean. In the equation, * marks a group on the surface.", "molecules": ["monomethylindium"], "series": [{"series": "adsorption of a growth species, as the reaction changes (crystal: AlN; face: (10-10); cover: none)", "what_changes": "the reaction", "here": "InCH₃(g) → InCH₃*"}, {"series": "adsorption of a growth species, as the crystal changes (reaction: InCH₃(g) → InCH₃*; face: (10-10); cover: none)", "what_changes": "the crystal", "here": "AlN"}, {"series": "adsorption of a growth species, as the face changes (reaction: InCH₃(g) → InCH₃*; crystal: AlN; cover: none)", "what_changes": "the face", "here": "(10-10)"}], "method": {"slab": "The slab has 6 atomic layers, and was built at the bulk's r²SCAN+rVV10 lattice constants. Its lowest two layers are held, as is the underside's ending of H. The top's reconstruction and cover were chosen, and weren't tested against others. For this record DFT relaxed all but the 48 held atoms of the slab's 112 (Al₄₈N₄₈H₁₆), in a periodic cell of 12.42 by 9.95 Å at 90° (1.23 nm²) that is 25 Å high.", "dft": "Plane-wave PAW DFT in our DFT code, with a cutoff of 510 eV (around which the plane waves fade out), a 2×2 mesh of k-points shifted from Γ by 0.5 and 0.5 of a step, Gaussian smearing of 0.02 eV and a dipole correction. Each gas is one molecule in a box, at the same cutoff. Structures were converged on r²SCAN+rVV10's own forces, to 0.03 eV/Å unless a doubt says otherwise, by our optimiser, in which a learned potential only chooses the next point. Each energy is then a single point with a search for lower electronic states, magnetic ones included. The values in HSE06-D3(BJ), rev-vdW-DF2, RPBE and ωB97M-V are such single points on r²SCAN+rVV10's structures, and not those methods' own minima or saddles. RPBE has no dispersion term, so can put a state that dispersion binds, as it does a large adsorbed molecule, far too high.", "search": "Where a state's sites or forms were searched, that was done with the potential PET-MAD (PET-MAD-S 1.6, learned from r²SCAN without spin), with D3(BJ) added. DFT relaxed the lowest few, and its lowest is given, passing over any that were seen to have split or swapped atoms. A lower form may exist."}, "known_errors": ["This sort of step hasn't been checked against measurements. Where 17 of our saddles' energies from the gas were set against experiments, mostly for small molecules on silicon and metals, r²SCAN+rVV10 was off by 0.38 eV on average (70% of their mean size), and too low in 16. On the same structures the error was 0.30 eV (55%) in rev-vdW-DF2, 0.28 eV (51%) in RPBE.", "On our structures, mostly of non-metals, VASP's single points repeated 133 of r²SCAN+rVV10's barriers to 0.008 eV on average (1% of their mean size), and 159 reaction energies to 0.012 eV (1%). A finer k-mesh moved such values by under 0.01 eV on average (under 1%), and by 0.17 eV at most.", "Energies are electronic ones, extrapolated to no smearing, with no zero-point, thermal or entropy terms and no spin–orbit coupling. They hold for this slab and coverage, and the slab's size wasn't varied for this case."], "values": [{"quantity": "adsorption energy", "definition": "The energy with the molecule in the lowest place that was found, less that of the surface and the molecule apart, so it's negative where it binds. No path from the gas was calculated.", "eV": {"r²SCAN+rVV10": -2.19, "HSE06-D3(BJ)": -2.29, "rev-vdW-DF2": -1.89, "RPBE": -1.37, "ωB97M-V": -2.08}, "agreement": "The slab's 4 methods with dispersion agree on the sign, and span 0.40 eV, or 18% of r²SCAN+rVV10's value. RPBE, without dispersion, has the same sign as r²SCAN+rVV10."}], "states": {"about": "All of these are r²SCAN+rVV10's, unless a key names another method. An atom's number is its place in the cell, and a bonded neighbour is any atom within about 1.3 times the sum of the covalent radii, which at a saddle can be a mere contact. A slab's gap and edges are those of the whole thin slab at its k-points, surface states and underside included, so they aren't the material's own. Those points omit Γ, so they can overstate even the slab's gap, and serve only to compare states. Where a molecule has no bound empty level, its LUMO is a state of its box. The dipole is the whole cell's, and is positive where its positive end is on top.", "each": [{"state": "the surface", "formula": "Al₄₈N₄₈H₁₆", "forms_relaxed_by_dft": 1, "gap_eV": {"r²SCAN+rVV10": 3.45, "HSE06-D3(BJ)": 4.18}, "band_edges_from_the_vacuum_eV": {"r²SCAN+rVV10": {"highest_filled": -5.82, "lowest_empty": -2.37}, "HSE06-D3(BJ)": {"highest_filled": -6.3, "lowest_empty": -2.12}}, "dipole_e_Å": 0.98}, {"state": "InCH₃ in the gas", "formula": "InCH₃", "bonded_neighbours_Å": {"In1": "C2 2.23", "C2": "H4 1.09, H5 1.09, H3 1.09, In1 2.23"}, "bader_charges_e": {"In1": 0.51, "C2": -0.44}, "homo_lumo_gap_eV": {"r²SCAN+rVV10": 2.76, "HSE06-D3(BJ)": 3.22}}, {"state": "InCH₃ on the surface", "formula": "Al₄₈InCH₁₉N₄₈", "forms_relaxed_by_dft": 3, "bonded_neighbours_Å": {"In113": "C114 2.17, N15 2.29, Al3 2.76", "C114": "H116 1.09, H117 1.09, H115 1.09, In113 2.17"}, "bader_charges_e": {"In113": 0.41, "C114": -0.38}, "gap_eV": {"r²SCAN+rVV10": 2.66, "HSE06-D3(BJ)": 3.26}, "band_edges_from_the_vacuum_eV": {"r²SCAN+rVV10": {"highest_filled": -5.12, "lowest_empty": -2.47}, "HSE06-D3(BJ)": {"highest_filled": -5.45, "lowest_empty": -2.19}}, "dipole_e_Å": 1.03, "positions_Å": "Al3 7.76 2.55 13.80; N15 7.76 -0.66 13.75; In113 7.78 0.56 15.70; C114 7.80 -1.00 17.22; H115 7.89 -1.99 16.77; H116 8.64 -0.86 17.90; H117 6.88 -0.97 17.80"}]}, "run_times": ["relaxations with the learned potential PET-MAD and D3(BJ) (117 atoms): 117 s on 8 vCPUs (AMD EPYC).", "r²SCAN+rVV10 relaxation in our DFT code, with the learned potential PET-MAD choosing the steps, 4 runs (112 to 117 atoms): 63 to 178 s each on 16 vCPUs (AMD EPYC, Intel Xeon).", "r²SCAN+rVV10 single point in our DFT code, with a search for lower electronic states, 4 runs (112 to 117 atoms): 80 to 418 s each on 16 vCPUs (AMD EPYC, Intel Xeon).", "rev-vdW-DF2 single point in our DFT code, with a search for lower electronic states, 2 runs (112 to 117 atoms): 62 to 87 s each on 16 vCPUs (AMD EPYC, Intel Xeon).", "RPBE single point in our DFT code, with a search for lower electronic states, 2 runs (112 to 117 atoms): 56 s each on 16 vCPUs (AMD EPYC, Intel Xeon 6975P-C).", "HSE06-D3(BJ) single point in our DFT code, with a search for lower electronic states (112 atoms): 21 s on one H200.", "ωB97M-V single point in our DFT code, with a search for lower electronic states (112 atoms): 47 s on one H200.", "r²SCAN+rVV10 relaxation of a molecule in our DFT code, with the learned potential PET-MAD choosing the steps (5 atoms): 15 s on 8 vCPUs (AMD EPYC).", "r²SCAN+rVV10 single point of a molecule in our DFT code, with a search for lower electronic states (5 atoms): 22 s on 8 vCPUs (AMD EPYC).", "rev-vdW-DF2 single point of a molecule in our DFT code, with a search for lower electronic states (5 atoms): 11 s on 8 vCPUs (AMD EPYC).", "RPBE single point of a molecule in our DFT code, with a search for lower electronic states (5 atoms): 6 s on 8 vCPUs (AMD EPYC).", "HSE06-D3(BJ) single point of a molecule in our DFT code, with a search for lower electronic states (5 atoms): 13 s on 8 vCPUs (AMD EPYC).", "ωB97M-V single point of a molecule in our DFT code, with a search for lower electronic states (5 atoms): 35 s on 8 vCPUs (AMD EPYC).", "HSE06-D3(BJ) single point in our DFT code, with a search for lower electronic states (117 atoms): 19 s on one H100.", "ωB97M-V single point in our DFT code, with a search for lower electronic states (117 atoms): 69 s on one H100."]}